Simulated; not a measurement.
{"formula": "In2Se3", "space_group": "I4_1md", "property": "relaxed structure and formation energy", "method": {"name": "r²SCAN+rVV10", "program": "dft", "known_error": "On compounds with a large volume per atom in our tests, it missed measured formation enthalpies by 0.06 eV per atom and volumes by 1.7% on average. Its competing phases and elements may have used any of our builds. Put on one zero, their energies agreed within 0.13 meV per atom in nine of ten, but about one magnetic run in fifty ended in another state."}, "notes": ["A learned potential took the relaxation's first steps, and DFT finished it. No distortion of lower symmetry was looked for, except any that an order of spins or orbitals brings, so the crystal may be unstable against one.", "The hull is built from a list of measured and predicted phases of these elements, in the same method. Most of those were relaxed by a learned potential and then loosely by DFT, which in a few left the potential's cell as it was.", "A label such as Se1 counts that element's sites, in the structure's order.", "The formation energy is relative to fcc In and trigonal Se.", "The gap in r²SCAN+rVV10 is typically 20 to 30% too narrow, by our tests."], "caution": "Some of these results are doubtful; see the notes after them.", "structure": {"cell": {"a": 7.512, "c": 11.767}, "sites": [["In", "8b", 0, 0.2358, 0], ["Se", "4a", 0, 0, 0.616], ["Se", "8b", 0, 0.2417, 0.2204]], "relaxed_in": "r²SCAN+rVV10", "before_relaxation": {"source": "a calculated one from the Alexandria database", "space_group": "I4_1md", "cell": {"a": 7.653, "c": 12.16}, "sites": [["In", "8b", 0, 0.2357, 0], ["Se", "4a", 0, 0, 0.6212], ["Se", "8b", 0, 0.2441, 0.2167]]}}, "values": {"formation_energy_eV_per_atom": -0.628, "energy_above_hull_meV_per_atom": 46, "cohesive_energy_eV_per_atom": 3.31, "band_gap_eV": 1.76, "gap_is_direct": true, "least_direct_gap_eV": 1.76, "density_g_per_cm3": 4.67, "volume_Å3_per_atom": 33.2, "magnetic_order": "none", "dimensions_of_bonding": 3, "is_polar": true, "nearest_neighbours_Å": {"In–Se": 2.53}, "neighbours": {"In": "4 Se (1 at 2.53, 1 at 2.59 and 2 at 2.65 Å) [InSe₄, with angles of 94, 98, 116 and 127°]", "Se1": "2 In at 2.53 Å (103° apart)", "Se2": "3 In (1 at 2.59 and 2 at 2.65 Å)"}, "shortest_distances_of_other_pairs_Å": {"In–In": 3.54}, "lowest_mixture_of_other_formulas": [{"formula": "In11Se16", "space_group": "P-4m2", "share_of_atoms": 0.982, "formation_energy_eV_per_atom": -0.661, "structure_is_by_analogy": true}, {"formula": "Se", "share_of_atoms": 0.018}], "energy_above_that_mixture_meV_per_atom": 22}, "measured": ["Measured on In2Se3 (alpha, layered rhombohedral (3R), R3m): band gap 1.4 eV (photoluminescence).", "Measured on In2Se3 (alpha (3R), rhombohedral layered, R3m): band gap 1.25 eV (300 K, scanning tunnelling spectroscopy).", "Measured on In2Se3 (phase not stated): band gap 1.36 eV.", "Measured on In2Se3 (phase not stated): cohesive energy 3.05 eV per atom (heats of formation).", "Measured on In2Se3 (phase not stated): density 5.67 g/cm³ (300 K).", "Measured on In2Se3 (hexagonal): density 5.8 g/cm³ (298 K).", "Measured on In2Se3 (phase not stated): density 5.7 g/cm³.", "Measured on In2Se3 (phase not stated): formation enthalpy -345.6 kJ/mol (298 K).", "Measured on In2Se3 (R3m): formation enthalpy -275.8 kJ/mol (recommended value from an assessment of experiments).", "Measured on In2Se3 (phase not stated): formation enthalpy -82.2 kcal/mol, or -0.713 eV/atom (298 K, combustion calorimetry).", "Measured on In2Se3 (phase not stated): smallest direct gap 1.42 eV (direct).", "Measured on In2Se3 (R-3m): volume 27.85 Å³/atom (diffraction)."], "notes_on_the_results": {"notes": ["Through its 4 Se, In shares an edge with 1 In, and corners with 5 In (In–Se–In 98 to 103°).", "The crystal lies 46 meV per atom above another structure of this formula, one built by analogy with a form of In₂S₃, in space group I4_1/amd. That structure has a formation energy of −0.674 eV per atom and 27.2 Å³ per atom, and is listed with 40 atoms in its primitive cell. On its own mesh of k-points, that structure's gap is 0.7 eV in r²SCAN+rVV10 (a full calculation, which looks between those k-points, may find it up to 1 eV narrower, or closed).", "Another structure of this formula, a measured one (COD 2106380) in space group P6_1, lies 42 meV per atom below the crystal.", "No moments survive from a start with parallel spins.", "The band gap is direct, at Γ."]}, "run_times": {"relaxation_and_ground_state": ["The learned potential PET-MAD, first guess at the structure, which DFT may not use (10 atoms): 10 s on 4 vCPUs (Intel Xeon).", "r²SCAN+rVV10 single point, 2 runs (10 atoms): 17 s (3×3×3 k-mesh, spin-polarised) and 18 s (5×5×5 k-mesh) on 4 vCPUs (AMD EPYC).", "r²SCAN+rVV10 relaxation (10 atoms, 3×3×3 k-mesh, 6 steps): 17 s on 4 vCPUs (AMD EPYC).", "r²SCAN+rVV10 single point with band energies, 2 runs (10 atoms, 3×3×3 k-mesh): 9 s (bands at 3 k-points) and 25 s (bands at 42 k-points) on 4 vCPUs (AMD EPYC).", "Together these used 6.4 vCPU-minutes."]}}